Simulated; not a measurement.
{"step": "SiClN(CH3)2* → SiN(CH3)2* + Cl*", "face": "MnP-type RhSi(011)", "about": "Part of a network of reactions for the thermal atomic layer deposition of RhSi on itself. The slab was cut from the crystal at rev-vdW-DF2's lattice (a = 5.570, b = 3.107, c = 6.393 Å), and is 7.0 Å thick, with its lowest 50% of atoms held and Si outermost. In rev-vdW-DF2 it had the lowest surface energy of 38 endings of 9 low-index faces that aren't polar, each in its smallest cell, at chemical potentials midway between those of the film's equilibria with its two neighbouring solids. In rev-vdW-DF2's tests of this slab with Cl, CO and an adatom, a finer k-mesh than the energies' moved an energy of adsorption by up to 0.02 eV (1.2%), and more held layers by 0.05 eV (3.8%), where the percentages are of those energies' mean size. The film is taken to be this form of the crystal, though it may grow in another, or be amorphous.", "method": "Plane-wave PAW DFT in our DFT code. rev-vdW-DF2 made the structures and vibrations, from starts that learned potentials proposed, and r²SCAN+rVV10, optB88-vdW and RPBE are single points on those structures. optB88-vdW is close kin to rev-vdW-DF2, so their agreement shows little, and RPBE has no dispersion, so it binds large fragments too weakly. A star marks what is adsorbed. Each fragment is alone in its cell on a clean face, where a film that grows is crowded and rough. Energies are electronic, with no zero-point energy unless they say so. The slab is Rh48Si48, with its lowest 48 atoms held, in a cell of 1.58 nm² by 25 Å, with a dipole correction. Its k-mesh is 2×2 shifted for structures and 2×2 shifted for energies, which are extrapolated from a Gaussian smearing of 0.2 eV. Each energy had a search for lower electronic states. rev-vdW-DF2's also tested for a magnet, and the other methods have spin only where it found one. Wavenumbers are with the slab held still, so by the reduced mass the stretch of a bond to one of its atoms is too low, by up to about half where that atom is much the lighter. Reactants and products are each at their lowest found, and apart, from runs that aren't among those timed here. Atoms count as bonded within 1.22 times the sum of their covalent radii plus 0.1 Å, and hollows of different stacking aren't told apart.", "search": "The learned potential PET-MAD began 18 scans and 40 guesses with the bonds half made, and refined the lowest, which it also tried at 24 other places. Another learned potential climbed from 32 copies of the lowest tops. DFT tried 4 of the lowest paths, and a lower one may exist. Moves between sites and conformers are taken to be faster than the step. One calculator jumped between all these structures, which is the likely cause of any warning on its trajectory's energy.", "known_errors": ["Against 15 barriers of small molecules on Ru, Rh, Ir and NiAl, derived from measurements (three are those of functionals that match molecular beams, one of them RPBE), the mean absolute error was 0.41 eV (46% of the mean size) in rev-vdW-DF2, 0.50 (55%) in r²SCAN+rVV10, 0.35 (39%) in optB88-vdW and 0.16 (18%) in RPBE. On average rev-vdW-DF2 put the 7 from the gas 0.56 eV (77%) too low, the 5 splittings on the surface 0.29 eV (31%) too low and the 3 recombinations 0.28 eV (22%) too high. In rev-vdW-DF2, 29 differences between them of over 0.2 eV (0.87 on average) were 58% off, and 86% had the right sign. So rev-vdW-DF2 missed our pass mark (0.2 eV and 25%, with differences under 50% off and 85% right in sign). RPBE met it. Trends between faces are barely tested. No measured case had a halogen, a precursor or a large ligand, or was on Mo or a silicide.", "A random 162 steps were searched again on PET-MAD alone, about three times as hard and from another seed. In rev-vdW-DF2 its top was over 0.1 eV lower (about 14% of a typical barrier) in 24, and that much higher in 11. Only 10 of the lower ones were converged saddles that lead to the products, and those were at most 0.5 eV lower.", "As a test of the program alone, VASP made r²SCAN+rVV10 single points on the same structures for 1099 steps of smaller fragments without spin. Its barriers differed from our DFT code's by a mean 0.004 eV (0.6% of their mean size), and by at most 0.03."], "outcome": "The top is a saddle that was converged on DFT's forces, with a negative curvature along its mode. DFT relaxations from its two sides gave the structures before and after it. Those could stop at 0.05 eV/Å, so either may be a shelf and no true minimum.", "top_above_the_reactants_eV": {"rev-vdW-DF2": 0.58, "r²SCAN+rVV10": 0.74, "optB88-vdW": 0.57, "RPBE": 0.71, "range": "0.17 eV, 26% of their mean size (0.17 eV without RPBE)"}, "reaction_energy_eV": {"rev-vdW-DF2": 0.35, "r²SCAN+rVV10": 0.45, "optB88-vdW": 0.3, "RPBE": 0.31, "range": "0.15 eV, 43% of their mean size (0.15 eV without RPBE)", "signs": "agree"}, "rates": {"about": "By transition-state theory, at kT/h over the highest in free energy of the top and the two sides, with no tunnelling, diffusion or count of equivalent paths. Where two fragments meet, a constant is per site, and is to be multiplied by both coverages. The adsorbate's atoms vibrate harmonically on a rigid slab, with imaginary modes and those under 50 cm⁻¹ raised to that, which understates the entropy of what is loosely bound.", "°C": [200, 300, 400], "forward": {"rev-vdW-DF2_zero_point_change_to_the_top_eV": -0.03, "rev-vdW-DF2_prefactor_over_the_top_at_300_°C_per_s": "3.1e+12", "log10_rate_constant_per_s": {"rev-vdW-DF2": [6.5, 7.6, 8.4], "r²SCAN+rVV10": [4.9, 6.2, 7.2], "optB88-vdW": [6.7, 7.7, 8.5], "RPBE": [5.1, 6.5, 7.4], "range": [1.8, 1.5, 1.3], "range_without_RPBE": [1.8, 1.5, 1.3]}}, "backward": {"rev-vdW-DF2_zero_point_change_to_the_top_eV": 0.01, "rev-vdW-DF2_prefactor_over_the_top_at_300_°C_per_s": "1.1e+12", "log10_rate_constant_per_s": {"rev-vdW-DF2": [9.4, 9.9, 10.2], "r²SCAN+rVV10": [8.9, 9.5, 9.8], "optB88-vdW": [9.1, 9.6, 10.0], "RPBE": [7.7, 8.5, 9.0], "range": [1.7, 1.4, 1.2], "range_without_RPBE": [0.5, 0.4, 0.4]}}}, "in_rev-vdW-DF2": {"apart": {"SiClN(CH3)2*": "N to 1 Si; Si to 2 Rh and 1 Si", "SiN(CH3)2*": "N to 1 Si; Si to 2 Rh and 1 Si", "Cl*": "Cl to 1 Si"}, "along_the_path": {"before": {"eV_against_the_top_on_the_structures_mesh": -0.58, "parting_Si10–Cl11_Å": 2.1, "bonded": "N to 1 Si; Si to 2 Rh and 1 Si"}, "top": {"eV_against_the_top_on_the_structures_mesh": 0.0, "parting_Si10–Cl11_Å": 2.5, "bonded": "N to 1 Si; Si to 2 Rh and 1 Si; Cl to 1 Si"}, "after": {"eV_against_the_top_on_the_structures_mesh": -0.3, "parting_Si10–Cl11_Å": 3.96, "bonded": "N to 1 Si; Si to 2 Rh and 1 Si; Cl to 1 Si"}}, "at_the_top": {"bonds_to_the_slab_Å": {"N5–Si(s)": [1.91], "Si10–Rh(s)": [2.36, 2.5], "Si10–Si(s)": [2.83], "Cl11–Si(s)": [2.39]}, "own_bonds_Å": {"C1–N5": 1.49, "N5–C6": 1.49, "N5–Si10": 2.0, "Si10–Cl11": 2.5}, "bader_charge_e": -0.31, "bader_charges_e": {"C1": 0.27, "N5": -1.49, "C6": 0.29, "Si10": 1.09, "Cl11": -0.64}, "work_function_eV": {"clean": 4.84, "with_it": 4.38}, "d_band_centre_of_the_bonded_atoms_when_clean_eV": -2.06, "largest_move_of_a_slab_atom_Å": 0.28, "wavenumbers_cm-1": "78i 78 93 121 179 198 220 224 235 272 297 313 332 445 482 872 1006 1072 1095 1141 1202 1383 1408 1418 1426 1438 1444 2917 2929 2993 3001 3006 3026", "structure_Å": "C1 0.00 0.00 2.46; H2 0.64 -0.61 1.81; H3 0.46 0.07 3.46; H4 -0.99 -0.49 2.54; N5 -0.16 1.37 1.90; C6 -0.99 2.18 2.82; H7 -1.93 1.65 3.01; H8 -0.45 2.33 3.77; H9 -1.21 3.16 2.38; Si10 1.64 2.04 1.34; Cl11 1.28 4.32 2.31; Si(s) -0.85 1.49 0.12; Rh(s) 1.09 2.70 -0.85; Rh(s) 3.12 0.83 -0.27; Si(s) 0.49 4.88 0.12"}}, "run_times": ["a search for a fragment's poses with the learned potential PET-MAD (107 atoms): 684 s on 16 vCPUs (AMD EPYC).", "a search for a step's saddles with the learned potential PET-MAD (107 atoms): 674 s on 16 vCPUs (AMD EPYC).", "rev-vdW-DF2 search for a saddle and its ends in our DFT code, with the learned potential PET-MAD choosing the steps, 3 runs (107 atoms): 931 to 2,365 s each on 16 vCPUs (AMD EPYC, Intel Xeon).", "rev-vdW-DF2 relaxation of a slab in our DFT code (96 atoms): 34 s on 16 vCPUs (AMD EPYC).", "rev-vdW-DF2 single point on a slab in our DFT code, with a search for lower electronic states, 3 runs (96 to 107 atoms): 30 to 454 s each on 16 vCPUs (AMD EPYC).", "r²SCAN+rVV10 single point on a slab in our DFT code, with a search for lower electronic states, 2 runs (96 to 107 atoms): 138 to 171 s each on 16 vCPUs (AMD EPYC).", "optB88-vdW single point on a slab in our DFT code, with a search for lower electronic states, 2 runs (96 to 107 atoms): 26 to 45 s each on 16 vCPUs (AMD EPYC).", "RPBE single point on a slab in our DFT code, with a search for lower electronic states, 2 runs (96 to 107 atoms): 19 to 53 s each on 16 vCPUs (AMD EPYC, Intel Xeon).", "searches for saddles and their ends with a learned potential, and not DFT (107 atoms): 8 s on one shared H100.", "rev-vdW-DF2 relaxation of a held top in our DFT code, with the learned potential PET-MAD choosing the steps (107 atoms): 212 s on 16 vCPUs (Intel Xeon).", "rev-vdW-DF2 force constants of an adsorbate by finite differences in our DFT code, 2 runs (107 atoms): 742 to 1,318 s each on 16 vCPUs (AMD EPYC, Intel Xeon)."]}